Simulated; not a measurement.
{"formula": "Zn4P6ON12", "space_group": "I-43m", "property": "surface energy and band edges", "of": {"face": "(1 0 0)", "termination": "half a plane of P, with 2 Zn at 0.81 Å beneath it as cut"}, "method": {"name": "r²SCAN on a slab, with HSE06 for the band edges that are marked so", "program": "dft", "known_error": "In our tests on ten faces, ionisation energies were on average 0.4 eV off in HSE06 and 0.8 in r²SCAN, and up to 1.1 and 1.7 too low (MgO), and seven faces' affinities 0.3 and 0.4 eV off on average, and up to 0.9 and 1.2; the surface energy is untested."}, "notes": ["The band edges are the crystal's own, and leave out the face's states in the gap.", "The cut leaves half of one plane on each side, and a face that ends in a whole plane can have very different values.", "The cut breaks 6.2 P–N (1.63 Å) and 6.2 Zn–N (2.03 Å) bonds per nm², for the two new faces together.", "The slab is bare and stoichiometric. A learned potential (PET-OMat) chose its cut and starting positions, from which r²SCAN relaxed it, with its middle held. A reconstruction may have been missed.", "The remaining notes are on the crystal's structure and ground state.", "The gap in r²SCAN is typically 20 to 30% too narrow, by our tests."], "caution": "Some of these results are doubtful; see the notes after them.", "structure": {"cell": {"a": 8.023}, "sites": [["Zn", "8c", 0.1483, 0.1483, 0.1483], ["P", "12d", 0.25, 0.5, 0], ["O", "2a", 0, 0, 0], ["N", "24g", 0.1374, 0.1374, 0.4015]], "relaxed_in": "r²SCAN", "starting_structure": "a calculated one from the Materials Project", "slab": {"atoms": 115, "thickness_A": 20.1, "surface_cell": {"a": 8.02, "b": 8.02, "gamma": 90.0}}}, "values": {"surface_energy_J_per_m2": 2.18, "ionisation_energy_eV": 6.75, "electron_affinity_eV": 3.23, "ionisation_energy_hse06_eV": 7.32, "electron_affinity_hse06_eV": 2.68, "gap_at_face_eV": 0.9, "filled_surface_states_above_valence_top_eV": 1.18, "empty_surface_states_below_conduction_bottom_eV": 1.43, "tensile_surface_stress_averaged_over_directions_N_per_m": 3.9, "outer_atoms_move_out_from_slab_middle_A": {"P": 0.18}}, "ground_state": {"method": "r²SCAN", "program": "dft", "energy_above_hull_meV_per_atom": 0, "magnetic_order": "none"}, "notes_on_the_results": {"notes": ["Relaxing forms new N–N bonds of 1.52 Å.", "The face's states suggest that broken P–N bonds are left dangling, and a face that rebonds can have a far lower energy and other band edges.", "Another cut of this face, which the learned potential puts about as low or lower, wasn't calculated to the end or failed a check."]}, "run_times": {"this_property": ["The learned potential PET-OMat, first guess at the structure, which DFT may not use (23 atoms): 10 s on 4 vCPUs (AMD EPYC).", "The learned potential PET-OMat, screening and relaxations of candidate slabs, 5 runs: from 2.4 min (at most 128 atoms, 1 face) to 14 min (at most 128 atoms, 6 faces) on 16 vCPUs (AMD EPYC), summing to 36 min.", "r²SCAN single point, 19 runs: from 10 s (92 atoms, 2 k-points, cell with vacuum) to 6.3 min (138 atoms, 40 k-points, cell with vacuum) on 16 vCPUs (AMD EPYC), summing to 31 min.", "r²SCAN single point, 6 runs: from 11 s (23 atoms, 54 k-points) to 48 s (46 atoms, 30 k-points) on 4 vCPUs (AMD EPYC), summing to 2.7 min.", "r²SCAN relaxation in a fixed cell, 7 runs (cell with vacuum): from 22 s (69 atoms, 4 k-points, 8 steps) to 6.5 min (138 atoms, 24 k-points, 8 steps) on 16 vCPUs (AMD EPYC), summing to 14 min.", "r²SCAN single point with band energies, 2 runs (cell with vacuum): 92 s (115 atoms, 16 k-points, bands at 16 k-points) and 2.4 min (138 atoms, 6 k-points, bands at 17 k-points) on 16 vCPUs (AMD EPYC).", "r²SCAN single point with band energies (23 atoms, 3×3×3 k-mesh, bands at 1 k-point): 9 s on 4 vCPUs (AMD EPYC).", "HSE06 single point with band energies (23 atoms, 3×3×3 k-mesh, bands at 4 k-points): 20 s on 16 vCPUs (AMD EPYC).", "HSE06 single point, 3 runs (cell with vacuum): from 62 s (69 atoms, 4 k-points) to 3.7 min (92 atoms, 6 k-points) on 16 vCPUs (AMD EPYC), summing to 5.9 min.", "Together these used 24 vCPU-hours.", "These runs were for 6 cuts of its faces together."]}}